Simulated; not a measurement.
{"material": "amorphous Si₆₉Al₁₇Ca₁₄ oxynitride with 25% N", "nominal_atomic_percent": {"Al": 6.59, "Ca": 5.43, "N": 15.3, "O": 45.91, "Si": 26.77}, "how_its_cells_were_made": "The learned potential PET-MAD-S 1.6 cooled 6 melts of about 100 atoms (starting temperature 3600 to 4400 K) at 79 to 96 K/ps, with its pressure corrected to DFT's, to 45% of their starting temperature, and then to 300 K in a few ps. VASP, in r²SCAN+rVV10 without spin, then relaxed each glass's atoms and volume at 0 K. Springs kept the hot anions from pairing. So fast a quench leaves more disorder than a real glass has, and the composition may really crystallise or unmix.", "cell": "Number 2 of 6. One cell's values scatter about the glass's.", "atoms_in_the_cell": {"Al": 6, "Ca": 6, "N": 16, "O": 47, "Si": 28}, "structure": {"method": "A learned potential's quench, last relaxed in r²SCAN+rVV10 by our DFT code.", "cubic_cell_side_angstrom": 11.066, "positions_angstrom": {"Al": [[0.78, 10.03, 10.3], [6.49, 4.39, 2.36], [9.91, 5.98, 8.77], [9.46, 0.5, 5.51], [1.21, 3.87, 1.93], [9.36, 4.6, 1.6]], "Ca": [[6.75, 5.93, 10.88], [3.79, 10.82, 10.7], [1.05, 6.4, 3.42], [0.65, 1.06, 3.23], [6.8, 8.73, 4.78], [7.64, 9.77, 0.75]], "N": [[0.16, 7.9, 4.98], [3.09, 7.7, 3.91], [10.35, 1.87, 9.71], [9.85, 6.54, 6.99], [2.72, 4.33, 8.36], [0.58, 10.75, 8.62], [3.15, 10.51, 8.03], [10.97, 4.49, 8.71], [7.88, 5.65, 1.84], [8.25, 0.92, 0.71], [7.86, 10.68, 6.02], [5.51, 11.05, 7.56], [4.34, 9.14, 5.97], [1.66, 10.23, 5.75], [7.33, 5.35, 6.35], [4.41, 2.21, 8.51]], "O": [[3.44, 6.64, 0.1], [2.61, 4.96, 1.96], [7.32, 8.36, 2.65], [10.38, 10.5, 4.45], [9.0, 3.43, 2.81], [1.3, 9.61, 3.12], [5.04, 8.76, 8.85], [7.37, 8.41, 7.49], [9.87, 1.0, 7.1], [1.63, 4.6, 6.25], [3.61, 10.43, 3.72], [8.48, 6.84, 4.38], [9.91, 9.16, 7.04], [9.75, 4.62, 5.08], [10.87, 1.54, 1.14], [6.15, 4.47, 4.05], [3.21, 6.66, 6.54], [4.58, 4.56, 6.19], [6.02, 6.53, 8.52], [1.08, 7.47, 1.09], [9.69, 7.6, 1.9], [3.7, 0.95, 5.89], [1.0, 2.28, 7.66], [10.21, 6.73, 10.36], [3.95, 4.08, 10.74], [0.92, 3.49, 0.04], [5.4, 6.83, 5.14], [6.1, 4.18, 8.6], [5.71, 0.26, 0.66], [9.41, 3.58, 0.07], [1.6, 0.12, 0.29], [7.16, 8.12, 10.28], [10.48, 9.24, 0.0], [5.24, 5.34, 1.46], [7.07, 2.04, 7.54], [0.54, 3.38, 3.57], [2.16, 8.87, 10.21], [8.27, 5.43, 9.03], [7.98, 10.66, 8.53], [10.97, 5.13, 1.85], [9.84, 1.91, 4.64], [6.57, 2.19, 10.16], [2.09, 2.24, 1.8], [1.1, 8.32, 7.56], [2.53, 1.97, 10.16], [6.42, 2.84, 1.58], [3.28, 8.95, 1.45]], "Si": [[1.55, 9.93, 7.51], [6.5, 8.04, 8.85], [7.03, 5.34, 8.01], [10.02, 3.38, 4.04], [7.1, 0.44, 7.36], [3.36, 3.22, 9.49], [10.59, 7.7, 0.53], [5.86, 5.24, 5.38], [1.43, 1.76, 0.4], [2.49, 7.92, 0.39], [4.05, 0.9, 7.51], [8.31, 7.07, 2.67], [6.08, 2.59, 8.72], [0.54, 9.46, 4.6], [10.72, 3.52, 10.05], [10.86, 7.85, 6.6], [9.55, 1.73, 0.2], [3.76, 5.2, 0.86], [4.57, 9.64, 7.6], [8.45, 9.65, 7.33], [10.95, 1.17, 8.26], [2.88, 9.1, 3.03], [3.15, 5.06, 6.84], [1.15, 3.91, 7.7], [6.68, 1.57, 0.62], [3.9, 7.55, 5.34], [8.9, 5.85, 5.7], [3.31, 10.51, 5.32]]}}, "density": {"method": "The volume that VASP's r²SCAN+rVV10 gave after the learned potential's quench.", "known_error": "It was 4% from the measured density (root mean square) in 45 oxide glasses and dense films.", "g_per_cm3": 2.65}, "thermal_conductivity": {"method": "Calculated by the harmonic theory of Allen and Feldman, in r²SCAN+rVV10 without spin, by our plane-wave PAW DFT code. That relaxed the cell's atoms again at its volume, to 0.003 eV/Å, and found its force constants by perturbation theory, at 500 eV and Γ. They were interpolated to 4×4×4 wavevectors, with the long-ranged forces of the Born charges. A mode's diffusivity sums its couplings to the others by the heat flux, and we gave that sum's delta function a Gaussian's standard deviation of 1.5 meV, which is four spacings of the lower half of the modes. The modes have Bose–Einstein statistics, and the structure is frozen at every temperature. Anharmonicity, the long free paths of sound waves, any electrons' heat and a film's interfaces are left out.", "known_error": "It usually reads low, and it failed its check on films. For about 55 bulk oxide glasses at room temperature, it gave a median 0.8 of the measured value, and 0.65 to 1.1 for eight in ten. About a quarter of those were measured as diffusivities, which we multiplied by our own heat capacities. For 19 oxide and nitride films the median was 0.8 too, but that range was 0.5 to 1.6, and it predicted the changes between one laboratory's films no better than assuming none. In–Zn and In–Ga–Zn oxides read 0.45 to 0.75, and no oxide of Hf or Zr could be checked. Other temperatures are nearly unchecked, and the cold values can be much lower still, as Si₃N₄'s was at 100 K.", "at_300_k_w_per_m_k": 0.881, "along_x_y_and_z_at_300_k_w_per_m_k": [0.903, 0.928, 0.811], "by_temperature_w_per_m_k": {"100 K": 0.399, "150 K": 0.581, "200 K": 0.713, "250 K": 0.809, "300 K": 0.881, "400 K": 0.978, "500 K": 1.04, "600 K": 1.08}}, "dielectric_response": {"method": "Perturbation theory in r²SCAN+rVV10 by our DFT code, on a shifted 2×2×2 mesh, with the ions' part from the harmonic modes at Γ. One soft mode can dominate that part in a cell.", "known_error": "These weren't themselves checked against measurements. In 356 oxide cells both constants were a median 2% above those of a method in VASP, whose static constant erred by about 25% against measured oxides. That one was 1.6 to 1.8 times too high for five of nine films with much La or Zr, and only 0.4 to 0.6 of the four highest measured constants, those of Nb₂O₅, SrTa₂O₆, LaLuO₃ and a bismuth borate.", "electronic_dielectric_constant": 2.74, "static_dielectric_constant": 6.76, "mean_born_charges_e": {"Al": 2.69, "Ca": 2.41, "N": -2.09, "O": -1.77, "Si": 3.08}}, "run_times": ["r²SCAN+rVV10 relaxation, perturbation theory with a field and Allen–Feldman sums in our DFT code (103 atoms): 334 s on 16 vCPUs (AMD EPYC)."]}